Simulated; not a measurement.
{"formula": "CaY5N6", "space_group": "C2/m", "property": "orbital make-up of the electronic states", "method": {"name": "r²SCAN, with Löwdin's projections of the states", "program": "our DFT code", "known_error": "In our tests on 61 crystals, our DFT code and VASP agreed within 0.05 eV on a centre and 1 point on a share nine times in ten, but another choice of orbitals often changes a share by 10 to 60% of itself, and typically moves a centre by 0.1 eV, or by 0.3 for an early metal's d and 0.7 for a metal's p."}, "notes": ["Our DFT code projects the states on free atoms' orbitals, made orthogonal by Löwdin's method, and our own script averages over energy, so counts and shares are approximate.", "A shell's centre is the mean energy of the middle 80% of its filled states, over all its element's atoms, and its marks are the means around their 10% and 90% points. Its count includes its share of the bonds, so a formally empty shell has one too.", "What a shell has below the lowest energy that is counted, as in the 2s bands of N, O and F, is left out, so its count can be short.", "Energies are from the Fermi level, and states are counted down to −12 eV. A shell may have gaps between its marks, so its centre is a mean and needn't be a level. Weight in a distant band can pull a mark far out, and the centre too.", "Densities of states are of both spins, and are converged to about 5%, except beside narrow peaks and in dips. Those at the Fermi level are averaged over about 0.1 eV, so beside a steep edge they take in its tail.", "The rest of the states lies in shells that aren't named, such as most elements' outer s, or in no orbital, as between the atoms. Most metals' empty p shells aren't projected on, so their neighbours' counts and shares take in part of that weight.", "The empty d shell of Ca is projected on for the shares, and not for the counts.", "The d shells of Ca and Y are wide enough to take in part of the neighbours' states, so their weight in the filled states and at the Fermi level can be too high."], "values": {"filled_shells": {"Y 4d": {"electrons_per_atom": 1.5, "centre_eV": -1.52, "lower_mark_eV": -4.0, "upper_mark_eV": -0.6}, "N 2p": {"electrons_per_atom": 4.2, "centre_eV": -1.22, "lower_mark_eV": -2.4, "upper_mark_eV": -0.3}}, "states_at_the_fermi_level_per_eV_per_atom": 0.52, "mean_states_per_eV_per_atom_in_ranges_from_the_fermi_level": {"−1.5 to 0 eV": 1.26, "−0.3 to 0 eV": 0.77, "0 to 0.3 eV": 0.24, "0 to 1.5 eV": 0.056}, "shares_at_the_fermi_level_percent": {"N 2p": 87, "Y 4d": 7, "Ca 3d": 2, "the rest": 4}, "states_at_the_fermi_level_per_eV_per_atom_of_its_element": {"Ca 3d": 0.13, "Y 4d": 0.093, "N 2p": 0.9}}, "structure": {"cell": {"a": 6.012, "b": 10.405, "c": 6.005, "beta": 109.53}, "sites": [["Ca", "2a", 0, 0, 0], ["Y", "2d", 0, 0.5, 0.5], ["Y", "4g", 0, 0.333, 0], ["Y", "4h", 0, 0.1658, 0.5], ["N", "4i", 0.2585, 0, 0.7433], ["N", "8j", 0.243, 0.3278, 0.7457]], "relaxed_in": "r²SCAN", "starting_structure": "a calculated one from the Alexandria database"}, "ground_state": {"method": "r²SCAN", "program": "our DFT code", "energy_above_hull_meV_per_atom": 52, "magnetic_order": "none"}, "notes_on_the_results": {"notes": ["Within 1.5 eV of the Fermi level the density of states, per eV and atom and averaged over about 0.1 eV, is highest (2.05) at −1.15 eV. It stays above half of that from −1.63 to −0.68 eV, which reaches beyond those 1.5 eV. Unaveraged, it is under 0.002, as in a gap or a very light band, from about +0.49 to +1.59 eV.", "The remaining notes are on the crystal's structure and ground state.", "The ground state's Fermi level lies about 0.5 eV below a gap of about 1.0 eV, with 1 hole between them for every 12 atoms."]}, "run_times": {"this_property": ["Our DFT code, r²SCAN single point with density of states, 2 runs (12 atoms, 7×7×7 k-mesh, 2,028-point k-mesh for the density of states): 44 to 77 s each on 16 vCPUs (Intel Xeon).", "Of these, the runs added for the analysis of the shells (methods run: r²SCAN) used 21 vCPU-minutes.", "Of these, the runs added for the analysis of the Fermi level (methods run: r²SCAN) used 12 vCPU-minutes.", "A calculation may also rest on runs that weren't added for it."]}}